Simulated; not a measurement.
{"formula": "Y3CrAl3Ge2", "space_group": "P-62m", "property": "electric field gradients and quadrupole couplings", "method": {"name": "r²SCAN", "program": "dft", "known_error": "In our tests on 74 crystals, none a known magnet or with a U, 83 quadrupole couplings lay typically 10% from the measured ones, but small ones can be far off, and in four salts with nearly degenerate d orbitals Fe's Mössbauer splittings were mostly 1.6 to 3 times too large."}, "notes": ["The gradients are for atoms at rest. Vzz is the tensor's principal value of largest size. A coupling is the size of eQVzz/h, for the isotope's tabulated quadrupole moment Q (Stone, IAEA, INDC(NDS)-0833, 2021).", "The remaining notes are on the crystal's structure and ground state.", "A non-collinear magnetic order, of which none was calculated, may be lower.", "r²SCAN can give a metal moments that are too large, or that the real one lacks, and can choose the wrong order."], "caution": "Some of these results are doubtful; see the notes after them.", "structure": {"cell": {"a": 6.982, "c": 4.267}, "sites": [["Y", "3f", 0.4133, 0, 0], ["Cr", "1a", 0, 0, 0], ["Al", "3g", 0.764, 0, 0.5], ["Ge", "2d", "1/3", "2/3", 0.5]], "relaxed_in": "r²SCAN", "starting_structure": "a calculated one from the Alexandria database"}, "values": {"sites": {"Y": {"Vzz_1e21_V_per_m2": -2.08, "asymmetry": 0.76}, "Cr": {"Vzz_1e21_V_per_m2": -2.32, "asymmetry": 0.0, "isotope": "53Cr", "quadrupole_coupling_size_MHz": 8.41, "highest_NQR_line_MHz": 4.21}, "Al": {"Vzz_1e21_V_per_m2": -2.63, "asymmetry": 0.41, "Vzz_axis": "along c", "isotope": "27Al", "quadrupole_coupling_size_MHz": 9.31, "highest_NQR_line_MHz": 2.71}, "Ge": {"Vzz_1e21_V_per_m2": -8.03, "asymmetry": 0.0, "isotope": "73Ge", "quadrupole_coupling_size_MHz": 38.1, "highest_NQR_line_MHz": 6.34}}}, "ground_state": {"method": "r²SCAN", "program": "dft", "energy_above_hull_meV_per_atom": 0, "magnetic_order": "antiferromagnetic"}, "notes_on_the_results": {"notes": ["By Löwdin's projections, Al's p orbital along the axis of Vzz holds 0.94 electrons, and the two across it 0.68 each on average. These counts move charge from anions to cations, so they compare only between sites with like neighbours, and to about 0.03 electron. In our tests such counts followed large changes of a gradient, but not always those of about 10%.", "At Y, Cr and Ge, a coarser mesh of k-points may change the gradient by up to a quarter, or by 0.04 × 10²¹ V/m² where it is small.", "The gradients are those of the magnetic state, whose order, uneven filling of the orbitals or slight distortion can give a site a gradient or an asymmetry that the structure's symmetry forbids. Where it makes a site's atoms differ, the largest is given. Vzz runs from −8.03 to −7.66 at Ge. An NQR line leaves out the hyperfine field of that order, which would split it.", "The remaining notes are on the crystal's structure and ground state.", "In its magnetic order, a distortion shifts atoms by up to 0.04 Å, which is averaged out in the structure that is given."]}, "run_times": {"this_property": ["r²SCAN single point with electric field gradients, 2 runs (36 atoms, spin-polarised): 64 s (108 k-points) and 1.7 min (192 k-points) on 16 vCPUs (AMD EPYC).", "r²SCAN single point (36 atoms, 144 k-points, spin-polarised): 2.1 min on 16 vCPUs (AMD EPYC).", "Together these used 78 vCPU-minutes."]}}